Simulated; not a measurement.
{"formula": "AgBi4Te7", "space_group": "P-3m1", "property": "plasma frequency and Fermi velocity", "method": {"name": "r²SCAN+rVV10", "program": "The DFT code and BoltzTraP2 26.3.1", "known_error": "In our tests on 28 metals, its plasma frequencies missed the measured ones by 13% in the median and were mostly too high, most of all in the magnets Fe and FeSn, at 1.7 and 2.6 times the measured."}, "notes": ["BoltzTraP2 interpolated the bands from 1117 irreducible k-points. The sums over the Fermi surface are at 300 K, without spin–orbit coupling. The plasma frequency is Drude's, unscreened. All electrons are taken to have one mean free path λ, which isn't calculated. Correlations that make electrons heavier are left out."], "values": {"plasma_frequency_eV": 1.72, "rms_fermi_velocity_1e5_m_per_s": 2.64, "resistivity_times_mean_free_path_1e-16_ohm_m2": 48.2, "lowest_plasma_frequency_eV": 1.19, "highest_plasma_frequency_eV": 1.94, "resistivity_times_mean_free_path_along_best_axis_1e-16_ohm_m2": 39.7, "resistivity_times_mean_free_path_along_worst_axis_1e-16_ohm_m2": 84.4}, "structure": {"cell": {"a": 4.349, "c": 24.105}, "sites": [["Ag", "1a", 0, 0, 0], ["Bi", "2d", "1/3", "2/3", 0.1471], ["Bi", "2d", "1/3", "2/3", 0.4143], ["Te", "1b", 0, 0, 0.5], ["Te", "2c", 0, 0, 0.2203], ["Te", "2d", "1/3", "2/3", 0.6578], ["Te", "2d", "1/3", "2/3", 0.9351]], "relaxed_in": "r²SCAN+rVV10", "starting_structure": "a calculated one from the Alexandria database"}, "ground_state": {"method": "r²SCAN+rVV10", "program": "dft", "energy_above_hull_meV_per_atom": 26, "magnetic_order": "none"}, "notes_on_the_results": {"notes": ["The plasma frequency is 1.94 eV in the ab plane and 1.19 along c, with a root mean square of 1.72. On their own k-mesh, these sums have 0.54 states per eV and atom at the Fermi level.", "The resistivity times λ is 39.7 × 10⁻¹⁶ Ω m² in the ab plane and 84.4 along c, with a harmonic mean of 48.2.", "The remaining notes are on the crystal's structure and ground state.", "The ground state's Fermi level lies about 0.2 eV below a gap of about 0.8 eV, with 1 hole between them for every 12 atoms."]}, "run_times": {"this_property": ["r²SCAN+rVV10 single point with band energies, 9 runs (12 atoms, 144 k-points): from 10 s (bands at 32 k-points) to 90 s (bands at 1,117 k-points) on 16 vCPUs (AMD EPYC), summing to 5.8 min.", "BoltzTraP2, band interpolation and Boltzmann transport, 5 runs (12 atoms): from 3 s (4 bands, 32 irreducible k-points) to 12 s (5 bands, 1,117 irreducible k-points) on 4 vCPUs (AMD EPYC), summing to 27 s.", "Together these used 94 vCPU-minutes."]}}